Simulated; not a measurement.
{"formula": "UCl3·7H2O", "space_group": "P-1", "property": "electric field gradients and quadrupole couplings", "method": {"name": "r²SCAN+rVV10", "program": "dft", "known_error": "In our tests on 74 crystals, none a known magnet or with a U, 83 quadrupole couplings lay typically 10% from the measured ones, but small ones can be far off, and in four salts with nearly degenerate d orbitals Fe's Mössbauer splittings were mostly 1.6 to 3 times too large."}, "notes": ["The gradients are for atoms at rest. Vzz is the tensor's principal value of largest size. A coupling is the size of eQVzz/h, for the isotope's tabulated quadrupole moment Q (Stone, IAEA, INDC(NDS)-0833, 2021). A site's number counts its element's sites in the structure's order.", "Spin–orbit coupling is left out, which can move the gradients at and beside U. In our tests it moved some heavy elements' by next to nothing, and Bi's in Bi₂Se₃ by over half.", "The gradients are those of the magnetic state, whose order, uneven filling of the orbitals or slight distortion can give a site a gradient or an asymmetry that the structure's symmetry forbids. Where it makes a site's atoms differ, the largest is given. An NQR line leaves out the hyperfine field of that order, which would split it.", "Our tests had no ²H. Where water or a CH₃, NH₃ or NH₄ group turns, a measured coupling is an average, and can be far smaller.", "The remaining notes are on the crystal's structure and ground state.", "A partly filled 5f shell has several states in r²SCAN, and a calculation can end in one that is up to 0.1 eV per atom above the lowest, with another gap and another ranking of the magnetic orders.", "The ground state's moments on uranium are the spins alone, without the orbital moments that spin–orbit coupling brings. The real moments on uranium, and their order, may be quite different, or they may vanish.", "r²SCAN puts the filled 5f levels of uranium too high and the empty ones too low, so the real gap may be much wider than r²SCAN's, as it was by 1.5 to 2 eV in our tests of three dioxides.", "With spin–orbit coupling a gap in r²SCAN+rVV10 is usually too narrow, so it needn't be nearer the real one than the gap without.", "r²SCAN+rVV10 can choose the wrong magnetic order, or give one to a crystal that really has none."], "caution": "Some of these results are doubtful; see the notes after them.", "values": {"sites": {"U": {"Vzz_1e21_V_per_m2": null}, "O1": {"Vzz_1e21_V_per_m2": -14.0, "asymmetry": 0.73, "isotope": "17O", "quadrupole_coupling_size_MHz": 8.65, "highest_NQR_line_MHz": 2.39}, "O2": {"Vzz_1e21_V_per_m2": -12.3, "asymmetry": 0.84, "isotope": "17O", "quadrupole_coupling_size_MHz": 7.61, "highest_NQR_line_MHz": 2.07}, "O3": {"Vzz_1e21_V_per_m2": -15.3, "asymmetry": 0.7, "isotope": "17O", "quadrupole_coupling_size_MHz": 9.45, "highest_NQR_line_MHz": 2.63}, "O4": {"Vzz_1e21_V_per_m2": -12.3, "asymmetry": 0.86, "isotope": "17O", "quadrupole_coupling_size_MHz": 7.59, "highest_NQR_line_MHz": 2.06}, "O5": {"Vzz_1e21_V_per_m2": -14.2, "asymmetry": 0.72, "isotope": "17O", "quadrupole_coupling_size_MHz": 8.78, "highest_NQR_line_MHz": 2.43}, "O6": {"Vzz_1e21_V_per_m2": -14.8, "asymmetry": 0.71, "isotope": "17O", "quadrupole_coupling_size_MHz": 9.15, "highest_NQR_line_MHz": 2.54}, "O7": {"Vzz_1e21_V_per_m2": -14.9, "asymmetry": 0.73, "isotope": "17O", "quadrupole_coupling_size_MHz": 9.24, "highest_NQR_line_MHz": 2.56}, "H1": {"Vzz_1e21_V_per_m2": 3.58, "asymmetry": 0.1, "isotope": "2H", "quadrupole_coupling_size_MHz": 0.248, "highest_NQR_line_MHz": 0.192}, "H2": {"Vzz_1e21_V_per_m2": 3.7, "asymmetry": 0.12, "isotope": "2H", "quadrupole_coupling_size_MHz": 0.256, "highest_NQR_line_MHz": 0.199}, "H3": {"Vzz_1e21_V_per_m2": 3.71, "asymmetry": 0.12, "isotope": "2H", "quadrupole_coupling_size_MHz": 0.257, "highest_NQR_line_MHz": 0.2}, "H4": {"Vzz_1e21_V_per_m2": 3.25, "asymmetry": 0.12, "isotope": "2H", "quadrupole_coupling_size_MHz": 0.225, "highest_NQR_line_MHz": 0.175}, "H5": {"Vzz_1e21_V_per_m2": 3.25, "asymmetry": 0.12, "isotope": "2H", "quadrupole_coupling_size_MHz": 0.225, "highest_NQR_line_MHz": 0.175}, "H6": {"Vzz_1e21_V_per_m2": 3.97, "asymmetry": 0.13, "isotope": "2H", "quadrupole_coupling_size_MHz": 0.274, "highest_NQR_line_MHz": 0.215}, "H7": {"Vzz_1e21_V_per_m2": 3.81, "asymmetry": 0.13, "isotope": "2H", "quadrupole_coupling_size_MHz": 0.263, "highest_NQR_line_MHz": 0.206}, "H8": {"Vzz_1e21_V_per_m2": 3.54, "asymmetry": 0.1, "isotope": "2H", "quadrupole_coupling_size_MHz": 0.245, "highest_NQR_line_MHz": 0.19}, "H9": {"Vzz_1e21_V_per_m2": 3.55, "asymmetry": 0.13, "isotope": "2H", "quadrupole_coupling_size_MHz": 0.245, "highest_NQR_line_MHz": 0.192}, "H10": {"Vzz_1e21_V_per_m2": 3.65, "asymmetry": 0.13, "isotope": "2H", "quadrupole_coupling_size_MHz": 0.252, "highest_NQR_line_MHz": 0.197}, "H11": {"Vzz_1e21_V_per_m2": 3.94, "asymmetry": 0.12, "isotope": "2H", "quadrupole_coupling_size_MHz": 0.272, "highest_NQR_line_MHz": 0.212}, "H12": {"Vzz_1e21_V_per_m2": 3.8, "asymmetry": 0.14, "isotope": "2H", "quadrupole_coupling_size_MHz": 0.263, "highest_NQR_line_MHz": 0.206}, "H13": {"Vzz_1e21_V_per_m2": 3.77, "asymmetry": 0.12, "isotope": "2H", "quadrupole_coupling_size_MHz": 0.26, "highest_NQR_line_MHz": 0.203}, "H14": {"Vzz_1e21_V_per_m2": 3.69, "asymmetry": 0.12, "isotope": "2H", "quadrupole_coupling_size_MHz": 0.255, "highest_NQR_line_MHz": 0.199}, "Cl1": {"Vzz_1e21_V_per_m2": -3.51, "asymmetry": 0.45, "Vzz_axis": "at 59° to the line to its nearest atom, an H", "isotope": "35Cl", "quadrupole_coupling_size_MHz": 6.94, "highest_NQR_line_MHz": 3.59}, "Cl2": {"Vzz_1e21_V_per_m2": -2.1, "asymmetry": 0.58, "Vzz_axis": "at 67° to the line to its nearest atom, an H", "isotope": "35Cl", "quadrupole_coupling_size_MHz": 4.15, "highest_NQR_line_MHz": 2.19}, "Cl3": {"Vzz_1e21_V_per_m2": -2.8, "asymmetry": 0.42, "Vzz_axis": "at 74° to the line to its nearest atom, an H", "isotope": "35Cl", "quadrupole_coupling_size_MHz": 5.53, "highest_NQR_line_MHz": 2.84}}}, "structure": {"cell": {"a": 7.817, "b": 8.183, "c": 9.137, "alpha": 69.97, "beta": 73.01, "gamma": 80.85}, "sites": [["U", "2i", 0.2179, 0.1822, 0.3245], ["O", "2i", 0.0286, 0.422, 0.172], ["O", "2i", 0.0583, 0.0785, 0.1667], ["O", "2i", 0.22, 0.4566, 0.3878], ["O", "2i", 0.2361, 0.0871, 0.6195], ["O", "2i", 0.3838, 0.3573, 0.0482], ["O", "2i", 0.4514, 0.9928, 0.187], ["O", "2i", 0.4745, 0.7771, 0.665], ["H", "2i", -0.0068, 0.1552, 0.0892], ["H", "2i", 0.0904, 0.5394, 0.774], ["H", "2i", 0.0875, 0.5295, 0.1063], ["H", "2i", 0.1249, 0.0372, 0.6955], ["H", "2i", 0.1192, 0.9832, 0.1233], ["H", "2i", 0.1998, 0.5728, 0.3165], ["H", "2i", 0.2642, 0.4716, 0.4713], ["H", "2i", 0.2646, 0.1755, 0.6573], ["H", "2i", 0.3546, 0.3679, 0.9479], ["H", "2i", 0.3831, 0.8731, 0.6498], ["H", "2i", 0.4331, 0.6789, 0.651], ["H", "2i", 0.4403, 0.9563, 0.8902], ["H", "2i", 0.4808, 0.8681, 0.2288], ["H", "2i", 0.4854, 0.6541, 0.9777], ["Cl", "2i", 0.1528, 0.8171, 0.4854], ["Cl", "2i", 0.2103, 0.774, 0.0449], ["Cl", "2i", 0.3464, 0.385, 0.7107]], "relaxed_in": "r²SCAN+rVV10", "starting_structure": "a calculated one from the Materials Project"}, "ground_state": {"method": "r²SCAN+rVV10", "program": "dft", "energy_above_hull_meV_per_atom": 0, "magnetic_order": "ferromagnetic", "kind_of_order_is_decided_in_this_method": false}, "notes_on_the_results": {"notes": ["In 10²¹ V/m², Vzz comes out as −5.05 (asymmetry 0.47) at U. That isn't given as a value, since the f shell may be partly filled, and this calculation can't be relied on for which of its orbitals are filled.", "By Löwdin's projections, Cl1's p orbital along the axis of Vzz holds 1.90 electrons, and the two across it 1.81 each on average; Cl2's p orbital along the axis of Vzz holds 1.91 electrons, and the two across it 1.85 each on average; Cl3's p orbital along the axis of Vzz holds 1.93 electrons, and the two across it 1.85 each on average. These counts move charge from anions to cations, so they compare only between sites with like neighbours, and to about 0.03 electron. In our tests an imbalance of under 0.2 electron followed the gradient poorly.", "Where the asymmetry is near 1, Vzz's sign and axis say little.", "The remaining notes are on the crystal's structure and ground state.", "The magnetic order is undecided, since the lowest states are too close to rank with confidence."]}, "run_times": {"this_property": ["r²SCAN+rVV10 single point with electric field gradients (50 atoms, 96 k-points, spin-polarised): 4.2 min on 16 vCPUs (AMD EPYC).", "r²SCAN+rVV10 single point (50 atoms, 96 k-points, spin-polarised): 5.3 min on 16 vCPUs (Intel Xeon).", "Together these used 2.5 vCPU-hours."]}}